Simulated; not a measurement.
{"formula": "Sm3DyN4", "space_group": "Pm-3m", "property": "effective masses", "method": {"name": "r²SCAN without spin–orbit coupling or phonons, as the bare bands' conductivity masses, averaged over each edge's carriers at 300 K", "program": "Our DFT code and BoltzTraP2 26.3.1"}, "notes": ["The distance to the next band is the least at one k-point, among the states within 0.1 eV of the edge.", "Real 4f levels, which are left out, can lie within the gap, and then take the place of a band edge.", "The remaining notes are on the crystal's structure and ground state.", "Sm and Dy are calculated as trivalent, with their 4f electrons held in the core, so those moments and levels are left out. Their PAW files are pslibrary's, regenerated with an added f projector that was set by agreement with VASP.", "Sm's empty 4f level may really lie below the conduction band, and narrow the gap."], "caution": "Some of these results are doubtful; see the notes after them.", "values": {"electron_mass_mₑ": 0.16, "electron_density_of_states_mass_mₑ": 0.46, "effective_density_of_conduction_states_at_300_K_per_cm3": 7.9e+18, "conduction_bottom_at": "Γ", "distance_to_the_next_conduction_band_eV": 0.0, "hole_mass_mₑ": 0.46, "hole_density_of_states_mass_mₑ": 1.1, "effective_density_of_valence_states_at_300_K_per_cm3": 3.1e+19, "valence_top_at": "Γ", "distance_to_the_next_valence_band_eV": 0.0}, "structure": {"cell": {"a": 5.015}, "sites": [["Sm", "3c", 0, 0.5, 0.5], ["Dy", "1a", 0, 0, 0], ["N", "1b", 0.5, 0.5, 0.5], ["N", "3d", 0.5, 0, 0]], "relaxed_in": "r²SCAN", "starting_structure": "a calculated one from the Alexandria database"}, "ground_state": {"method": "r²SCAN", "program": "our DFT code", "energy_above_hull_meV_per_atom": 14, "magnetic_order_without_4f_moments": "none"}, "notes_on_the_results": {"notes": ["Three bands meet at the conduction bottom, to within 5 meV.", "Three bands meet at the valence top, to within 5 meV.", "The gap of these bands, 0.22 eV, is well under HSE06's, 0.69, so a light band's mass is probably too light.", "The remaining notes are on the crystal's structure and ground state.", "In r²SCAN, a gap as narrow as this crystal's is often half the real one, or less."], "on_the_method": {"known_error": "These bands' gap is far from HSE06's, which our tests don't cover, and a light band's mass can then be off by a factor of two or more."}}, "run_times": {"this_property": ["Our DFT code, r²SCAN single point with band energies, 4 runs (8 atoms, 256 k-points): from 8 s (bands at 57 k-points) to 18 s (bands at 138 k-points) on 4 vCPUs (Intel Xeon), summing to 60 s.", "Our DFT code, r²SCAN single point with band energies, 2 runs (8 atoms, 256 k-points, bands at 320 k-points): 7 s each on 16 vCPUs (Intel Xeon).", "BoltzTraP2, band interpolation and Boltzmann transport (8 atoms, 12 bands, 299 irreducible k-points): 17 s on 4 vCPUs (AMD EPYC).", "Together these used 8.9 vCPU-minutes."]}}